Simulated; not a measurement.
{"formula": "Ba6Bi2PN", "space_group": "P2_1/c", "property": "Bader charges", "method": {"name": "r²SCAN+rVV10, with Bader's analysis of the density", "program": "our DFT code", "known_error": "In our tests on over 100 crystals, our DFT code's and VASP's mean charges of an element differed by 0.01 e in the median, and by about 0.3 e at most, in perchlorates, where our DFT code's match a calculation with all the electrons."}, "notes": ["A Bader charge is not an oxidation state: in a salt it's usually smaller, and in an alloy it also counts how the atoms share the space.", "Our own script averages the atoms' charges, and gives any maximum of the density on a bond between two like atoms of a non-metal or metalloid to those atoms.", "The values leave out spin–orbit coupling."], "caution": "The crystal's structure or ground state is in some doubt; see the notes after the results.", "values": {"mean_charges_e": {"Ba": 1.25, "Bi": -1.85, "P": -1.91, "N": -1.9}, "mean_basin_volumes_Å3": {"Ba": 31.6, "Bi": 65.8, "P": 39.6, "N": 21.4}}, "structure": {"cell": {"a": 8.05, "b": 8.225, "c": 14.046, "beta": 124.76}, "sites": [["Ba", "4e", 0.1934, 0.0185, 0.2644], ["Ba", "4e", 0.2566, 0.6919, 0.0375], ["Ba", "4e", 0.3485, 0.219, 0.0385], ["Bi", "4e", 0.262, 0.0455, 0.7505], ["P", "2a", 0, 0, 0], ["N", "2d", 0.5, 0, 0.5]], "relaxed_in": "r²SCAN+rVV10", "starting_structure": "a calculated one from the Alexandria database"}, "ground_state": {"method": "r²SCAN+rVV10", "program": "our DFT code", "energy_above_hull_meV_per_atom": 60, "magnetic_order": "none"}, "notes_on_the_results": {"notes": ["The remaining notes are on the crystal's structure and ground state.", "Spin–orbit coupling narrows the gap in r²SCAN+rVV10 little, if at all. In our tests on such compounds of Pb, Bi or Po, that gap was typically 20 to 30% narrower than HSE06's, which may itself be too wide."]}, "run_times": {"this_property": ["Our DFT code, r²SCAN+rVV10 single point with Bader charges (20 atoms, 60 k-points): 16 s on 16 vCPUs (AMD EPYC)."]}}